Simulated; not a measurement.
{"formula": "SnS2", "space_group": "P-3m1", "property": "core-level binding energy in X-ray photoemission", "of": {"line": "Sn 3d5/2"}, "method": {"name": "HSE06 without the valence electrons' spin–orbit coupling, with a core electron taken out of one atom in a supercell of 54 atoms, and the valence electrons relaxed (ΔSCF)", "program": "dft", "known_error": "In our tests without moments, this calculation in HSE06 put 15 measured lines of elements past Ti too low by 0.4 to 2.8 eV, so only differences between one element's crystals should be set against measurements."}, "notes": ["The hole leaves the supercell charged. The DFT code adds 0.28 eV for its periodic images, with the electrons' permittivity of 5.2 to 7.5 that it gives in r²SCAN.", "Counted from the valence band's top, an energy tells as much of that top as of the atom's charge, and a spectrum that is counted from the Fermi level would lie higher.", "The energies are the calculation's own, with no measured line to set their scale. In the supercell, the DFT code's search for a lower state of the electrons was off. Satellites, vibrations and surfaces are left out.", "The remaining notes are on the crystal's structure and ground state.", "The gap in r²SCAN+rVV10 is typically 20 to 30% too narrow, by our tests."], "values": {"binding_energy_from_the_valence_band_top_eV": 482.19, "counted_from": "the valence band's top"}, "structure": {"cell": {"a": 3.661, "c": 5.965}, "sites": [["Sn", "1a", 0, 0, 0], ["S", "2d", "1/3", "2/3", 0.2455]], "relaxed_in": "r²SCAN+rVV10", "starting_structure": "a calculated one from the Materials Project"}, "ground_state": {"method": "r²SCAN+rVV10", "program": "dft", "energy_above_hull_meV_per_atom": 0, "magnetic_order": "none"}, "notes_on_the_results": {"notes": ["The same calculation in plain r²SCAN gives 484.99 eV. Part of that difference is the core's own, and alike in all of the element's crystals."]}, "run_times": {"this_property": ["HSE06 single point (3 atoms, 196 k-points): 8 s on 16 vCPUs (AMD EPYC).", "r²SCAN DFPT permittivity and Born charges with their ground state (3 atoms, 288 k-points, 288-point k-mesh for the density and further k-points of its own for the field's response): 11 s on 4 vCPUs (AMD EPYC).", "pydefect, image-charge correction: 2 s on 4 vCPUs (AMD EPYC).", "HSE06 ΔSCF core-level binding energy from a ground state and a spin-polarised core-hole run (54 atoms, 9 k-points): 9.4 min on 32 vCPUs (AMD EPYC).", "r²SCAN+rVV10 single point (3 atoms, 162 k-points): 4 s on 4 vCPUs (AMD EPYC).", "r²SCAN single point (3 atoms, 162 k-points): 4 s on 4 vCPUs (AMD EPYC).", "r²SCAN ΔSCF core-level binding energy from a ground state and a spin-polarised core-hole run (54 atoms, 9 k-points): 32 s on 16 vCPUs (AMD EPYC).", "Together these used 5.2 vCPU-hours."]}}